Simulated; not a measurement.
{"material": "amorphous Mg₂Y₂O₅ on GaN", "family": "amorphous insulators on GaN and silicon carbide", "design": {"channel": "GaN", "host": "Y", "guest": "Mg", "share": 0.5, "nitrogen": 0}, "what": "one cell of amorphous Mg₂Y₂O₅", "formula": "Mg24Y24O60", "method": "Quenched from the melt with the learned potential PET-MAD, which also gave the vibrations, and relaxed with its cell in r²SCAN (our DFT code). The gap with vibrations is from one snapshot, so its difference from the gap at rest is noisy. A gap is at Γ. It passes over one filled level for every 20 anions, and up to as many empty ones that are spread over fewer than ten atoms. The optical permittivity is from r²SCAN in VASP.", "check_against_measurements": {"summary": "Barriers for holes were compared with 18 photoemission values from three groups, mostly of simple oxides on GaN. A change of insulator within one group's values was 0.63 eV off, against 1.03 eV for predicting no change, but among the metal oxides alone it was hardly better than predicting no change. Barriers for electrons failed the same check (1.6 eV off, no better than no change), and oxynitrides, the interface's own dipole and the other properties are unchecked.", "properties": {"barrier for holes": {"bar": "missed, with an error in a change of 0.63 eV, where 0.5 was allowed and predicting no change gives 1.03", "least_change_taken_as_resolved": "0.65 eV"}}, "failed": {"barrier for electrons": "an error in a change of 1.63 eV, against a bar of 0.50 and 1.60 for predicting no change"}}, "known_limit": "Against 12 measured cases on GaN and SiC, ten of this method's conduction edges were within about 0.8 eV, as often high as low. MgO's was about 3 eV too low, and that of an oxide of Al and Ti 1.5 eV too high. So a change in the barrier for electrons between insulators was no better than predicting none.", "caveats": ["By our own rule, a cell is partly crystallised if its cations' strongest Bragg peak is over half a perfect crystal's. Glassy ones have 0.15 to 0.4 of it, and some lie between.", "The hybrid's gaps of these glasses can miss those of real films by about 2 eV either way. Silica's is 9.9 eV against a measured 8.9 (Afanas'ev and Stesmans, 2000), and MgO's barriers on GaN are 2.3 eV for holes and 0.1 for electrons, against a measured 1.2 and 2.8 (Supardan and colleagues, 2019)."], "quench_ps": 13.8, "partly_crystallised": false, "density_g_cm3": 4.231, "optical_permittivity_zz": 3.451, "gap_ev": {"r2scan": 3.955, "hse06": 4.907, "dielectric_dependent_pbe0": 5.996, "dielectric_dependent_pbe0_with_vibrations": 5.712}, "cations": {"Mg": {"anions_around": 4.417, "median_bond_angstrom": 2.011}, "Y": {"anions_around": 6.375, "median_bond_angstrom": 2.29}}, "largest_force_left_ev_angstrom": 0.038, "structure_from_learned_potential": {"lattice_angstrom": [[11.297, 0.0, 0.0], [0.0, 11.297, 0.0], [0.0, 0.0, 11.297]], "sites_fractional": [["Y", 0.8639, 0.0883, 0.4097], ["O", 0.1959, 0.6597, 0.4761], ["O", 0.9587, 0.2448, 0.5123], ["Y", 0.2451, 0.4837, 0.2795], ["Mg", 0.03, 0.9478, 0.0313], ["Y", 0.3619, 0.9047, 0.0931], ["O", 0.676, 0.72, 0.0037], ["Mg", 0.382, 0.3217, 0.8069], ["Mg", 0.1212, 0.3381, 0.5819], ["O", 0.0128, 0.8918, 0.2034], ["Mg", 0.8738, 0.9566, 0.8483], ["O", 0.9775, 0.2916, 0.925], ["Y", 0.9522, 0.1998, 0.0997], ["Mg", 0.1051, 0.7542, 0.1442], ["Mg", 0.0873, 0.27, 0.3562], ["Mg", 0.4716, 0.4045, 0.1167], ["Y", 0.1081, 0.4052, 0.8389], ["Y", 0.6154, 0.9142, 0.3677], ["Mg", 0.5912, 0.8626, 0.9284], ["O", 0.9523, 0.7619, 0.0281], ["O", 0.5179, 0.2439, 0.058], ["O", 0.047, 0.9527, 0.8588], ["O", 0.0087, 0.1314, 0.2884], ["Y", 0.6259, 0.4399, 0.645], ["O", 0.3284, 0.0095, 0.9267], ["O", 0.4157, 0.677, 0.7208], ["Mg", 0.8514, 0.4032, 0.9517], ["O", 0.9457, 0.6991, 0.5357], ["O", 0.7562, 0.3741, 0.8108], ["O", 0.439, 0.7777, 0.9568], ["O", 0.4624, 0.864, 0.4976], ["O", 0.6988, 0.2609, 0.6033], ["O", 0.5983, 0.596, 0.4972], ["O", 0.7154, 0.7411, 0.2683], ["Y", 0.6098, 0.0799, 0.6799], ["O", 0.2543, 0.2827, 0.9248], ["Y", 0.0623, 0.742, 0.8584], ["O", 0.1757, 0.7691, 0.7003], ["O", 0.5146, 0.4298, 0.8233], ["Mg", 0.5163, 0.501, 0.3841], ["O", 0.0569, 0.49, 0.6553], ["Y", 0.8665, 0.2445, 0.7122], ["O", 0.4608, 0.134, 0.551], ["Y", 0.6025, 0.2173, 0.4342], ["Mg", 0.2709, 0.6255, 0.0111], ["Y", 0.8696, 0.5953, 0.7039], ["O", 0.0792, 0.2211, 0.7177], ["Y", 0.5245, 0.6121, 0.876], ["O", 0.5473, 0.9017, 0.7592], ["Mg", 0.6197, 0.3045, 0.9021], ["O", 0.2074, 0.1979, 0.4741], ["O", 0.0811, 0.3363, 0.1837], ["Mg", 0.4611, 0.1133, 0.9479], ["O", 0.7659, 0.998, 0.2626], ["O", 0.239, 0.831, 0.2274], ["Y", 0.5736, 0.7506, 0.621], ["O", 0.2044, 0.5737, 0.8591], ["O", 0.1407, 0.4212, 0.4253], ["O", 0.2135, 0.9298, 0.4607], ["O", 0.2622, 0.0176, 0.6923], ["O", 0.8808, 0.7939, 0.7633], ["O", 0.7226, 0.8097, 0.512], ["Mg", 0.2174, 0.2411, 0.1003], ["O", 0.1057, 0.1029, 0.05], ["O", 0.7958, 0.0737, 0.7519], ["O", 0.4813, 0.8289, 0.2401], ["Y", 0.3358, 0.8587, 0.7978], ["O", 0.9182, 0.5109, 0.3476], ["Mg", 0.3553, 0.2732, 0.5422], ["Mg", 0.8564, 0.3708, 0.4441], ["Mg", 0.1037, 0.8017, 0.5381], ["Y", 0.1536, 0.0002, 0.2839], ["O", 0.4308, 0.5552, 0.0461], ["O", 0.5511, 0.1063, 0.2834], ["Mg", 0.0434, 0.5594, 0.4767], ["Y", 0.83, 0.8533, 0.1543], ["O", 0.6712, 0.6185, 0.7404], ["Mg", 0.9928, 0.4935, 0.1867], ["O", 0.1435, 0.5858, 0.1509], ["Mg", 0.4242, 0.184, 0.2083], ["O", 0.7624, 0.2759, 0.058], ["O", 0.3982, 0.5969, 0.3079], ["O", 0.9424, 0.5534, 0.8768], ["Mg", 0.8643, 0.8499, 0.5977], ["Y", 0.2521, 0.5878, 0.6628], ["O", 0.7684, 0.2732, 0.3267], ["Mg", 0.3578, 0.9986, 0.5425], ["O", 0.852, 0.0098, 0.0265], ["O", 0.6894, 0.05, 0.4933], ["Y", 0.1711, 0.1062, 0.8628], ["O", 0.3387, 0.3338, 0.204], ["O", 0.4895, 0.3707, 0.4876], ["Y", 0.5569, 0.6671, 0.1679], ["O", 0.8444, 0.502, 0.0971], ["Y", 0.1123, 0.0755, 0.5846], ["O", 0.1987, 0.7922, 0.9933], ["O", 0.5601, 0.9951, 0.0299], ["O", 0.8021, 0.483, 0.562], ["Mg", 0.8351, 0.6403, 0.9906], ["Y", 0.6732, 0.1124, 0.1277], ["Mg", 0.7447, 0.3936, 0.1938], ["O", 0.9724, 0.9589, 0.5219], ["O", 0.2822, 0.3764, 0.6707], ["O", 0.5959, 0.4725, 0.2286], ["Y", 0.7797, 0.6411, 0.4246], ["O", 0.5152, 0.1941, 0.81], ["O", 0.2975, 0.0808, 0.1806], ["Y", 0.3362, 0.7692, 0.3777]]}, "structure_after_r2scan": {"lattice_angstrom": [[11.336, 0.108, 0.075], [0.108, 11.261, 0.206], [0.075, 0.206, 11.311]], "sites_fractional": [["Y", 0.8622, 0.0867, 0.4101], ["O", 0.1974, 0.6638, 0.4794], ["O", 0.96, 0.2436, 0.5114], ["Y", 0.2493, 0.4828, 0.2795], ["Mg", 0.0101, 0.9544, 0.0303], ["Y", 0.3619, 0.9045, 0.0897], ["O", 0.6773, 0.7133, 0.004], ["Mg", 0.384, 0.3268, 0.8107], ["Mg", 0.127, 0.3406, 0.5875], ["O", 0.0085, 0.8894, 0.1992], ["Mg", 0.8683, 0.9518, 0.841], ["O", 0.992, 0.2972, 0.945], ["Y", 0.9571, 0.2157, 0.1194], ["Mg", 0.1079, 0.755, 0.1373], ["Mg", 0.0934, 0.2694, 0.3669], ["Mg", 0.4744, 0.4021, 0.1169], ["Y", 0.1086, 0.4065, 0.8397], ["Y", 0.6134, 0.9176, 0.3651], ["Mg", 0.5936, 0.8643, 0.9288], ["O", 0.9542, 0.7515, 0.0329], ["O", 0.5203, 0.244, 0.0526], ["O", 0.0407, 0.9555, 0.8609], ["O", 0.0149, 0.1337, 0.2993], ["Y", 0.6247, 0.4418, 0.6429], ["O", 0.3247, 0.0117, 0.9237], ["O", 0.4137, 0.6813, 0.7244], ["Mg", 0.8537, 0.398, 0.9502], ["O", 0.9445, 0.6995, 0.5356], ["O", 0.76, 0.3696, 0.8104], ["O", 0.4445, 0.7782, 0.9609], ["O", 0.4598, 0.8673, 0.4945], ["O", 0.6949, 0.2619, 0.5984], ["O", 0.5974, 0.5973, 0.4976], ["O", 0.7077, 0.7368, 0.2696], ["Y", 0.6086, 0.0798, 0.6777], ["O", 0.2574, 0.2783, 0.9273], ["Y", 0.0591, 0.7408, 0.8589], ["O", 0.1715, 0.7709, 0.7003], ["O", 0.5163, 0.433, 0.8227], ["Mg", 0.5172, 0.5049, 0.3848], ["O", 0.0583, 0.4918, 0.6566], ["Y", 0.8619, 0.2462, 0.6995], ["O", 0.4621, 0.1334, 0.5484], ["Y", 0.602, 0.2211, 0.43], ["Mg", 0.2714, 0.621, 0.009], ["Y", 0.8696, 0.5928, 0.7034], ["O", 0.0739, 0.223, 0.7219], ["Y", 0.5282, 0.6145, 0.8758], ["O", 0.5551, 0.8994, 0.7582], ["Mg", 0.6195, 0.3031, 0.899], ["O", 0.2123, 0.2017, 0.4876], ["O", 0.0872, 0.3389, 0.1933], ["Mg", 0.4538, 0.1174, 0.9464], ["O", 0.772, 0.9952, 0.2604], ["O", 0.2374, 0.828, 0.223], ["Y", 0.5707, 0.7547, 0.6204], ["O", 0.2039, 0.5713, 0.8603], ["O", 0.1432, 0.4234, 0.4277], ["O", 0.2119, 0.9339, 0.4549], ["O", 0.2588, 0.0164, 0.692], ["O", 0.8817, 0.7912, 0.7632], ["O", 0.7219, 0.8109, 0.511], ["Mg", 0.22, 0.2426, 0.1026], ["O", 0.0962, 0.0985, 0.0611], ["O", 0.7966, 0.0735, 0.7418], ["O", 0.4803, 0.8326, 0.2394], ["Y", 0.3271, 0.8575, 0.8034], ["O", 0.9238, 0.5203, 0.3483], ["Mg", 0.3584, 0.2747, 0.5495], ["Mg", 0.8621, 0.3748, 0.4393], ["Mg", 0.1017, 0.8054, 0.5372], ["Y", 0.1489, 0.9968, 0.2733], ["O", 0.4318, 0.5533, 0.0451], ["O", 0.5579, 0.1078, 0.2806], ["Mg", 0.0472, 0.5631, 0.4781], ["Y", 0.8276, 0.8428, 0.1563], ["O", 0.6721, 0.6184, 0.7364], ["Mg", 0.9959, 0.4978, 0.1877], ["O", 0.1476, 0.585, 0.1485], ["Mg", 0.4274, 0.1789, 0.204], ["O", 0.765, 0.2707, 0.0598], ["O", 0.3974, 0.5998, 0.307], ["O", 0.9415, 0.5504, 0.8761], ["Mg", 0.8619, 0.8483, 0.5968], ["Y", 0.2529, 0.5915, 0.6652], ["O", 0.7767, 0.276, 0.3277], ["Mg", 0.3532, 0.0039, 0.5381], ["O", 0.8296, 0.9878, 0.0152], ["O", 0.6877, 0.0511, 0.4903], ["Y", 0.1636, 0.1091, 0.8688], ["O", 0.3419, 0.3315, 0.2052], ["O", 0.4892, 0.3736, 0.4905], ["Y", 0.5521, 0.6686, 0.1658], ["O", 0.849, 0.4919, 0.0979], ["Y", 0.1077, 0.0757, 0.5882], ["O", 0.2043, 0.7892, 0.9827], ["O", 0.5525, 0.9953, 0.0283], ["O", 0.8052, 0.4786, 0.563], ["Mg", 0.8373, 0.6353, 0.9919], ["Y", 0.6768, 0.1033, 0.1164], ["Mg", 0.7414, 0.3895, 0.1911], ["O", 0.9725, 0.9574, 0.5239], ["O", 0.2832, 0.3786, 0.6754], ["O", 0.5936, 0.4688, 0.2285], ["Y", 0.7796, 0.6423, 0.4278], ["O", 0.5167, 0.1961, 0.8075], ["O", 0.2989, 0.0821, 0.1755], ["Y", 0.336, 0.7724, 0.3769]]}, "run_times": ["r²SCAN and HSE06 on the channel's crystal in our DFT code (4 atoms): 11 s on 16 vCPUs (Intel Xeon).", "melt, quench and vibrations of the glass with PET-MAD, 6 runs (108 atoms): 1,428 to 1,977 s each on 4 vCPUs (AMD EPYC).", "r²SCAN relaxation of the glass in our DFT code, 6 runs (108 atoms): 84 to 479 s each on 16 vCPUs (AMD EPYC, Intel Xeon).", "levels of the glass in our DFT code, once with HSE06 and twice with dielectric-dependent PBE0, 6 runs (108 atoms): 195 to 563 s each on 16 vCPUs (AMD EPYC, Intel Xeon).", "melt and quench of the insulator on the channel with PET-MAD, 10 runs (294 atoms): 842 to 1,812 s each on 16 vCPUs (AMD EPYC, Intel Xeon).", "r²SCAN relaxation of the stack in our DFT code, 10 runs (384 atoms): 378 to 953 s each on 16 vCPUs (AMD EPYC, Intel Xeon)."]}